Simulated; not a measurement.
{"formula": "AlS", "space_group": "C2/m", "property": "band gap", "method": {"name": "HSE06, without phonons or spin–orbit coupling, but for the values that name the coupling", "program": "dft", "known_error": "In our tests on 150 semiconductors to which it gave 1 to 4 eV, HSE06 missed the measured gap by 0.3 eV on average, and was up to about 1 eV too narrow in ionic ones."}, "notes": ["HSE06's band edges were sought on its k-mesh, at points where the ground state's bands lie at or near their edges, and where its own levels pointed to a narrower gap. So a place that symmetry doesn't fix is usually taken from those bands, and is only rough.", "Coordinates of k are in the reciprocal axes of the conventional cell."], "caution": "The crystal's structure or ground state is in some doubt; see the notes after the results.", "values": {"band_gap_eV": 2.53, "gap_type": "indirect", "valence_top_at": "zone-boundary point k = (1, 0, 0)", "conduction_bottom_at": "near k = (0.08, 0, 0.19)", "least_direct_gap_eV": 3.4, "least_direct_gap_at": "zone-boundary point k = (1, 0, 0)", "band_gap_with_spin_orbit_eV": 2.53}, "structure": {"cell": {"a": 10.083, "b": 3.593, "c": 5.192, "beta": 107.68}, "sites": [["Al", "4i", 0.1168, 0, 0.4455], ["S", "4i", 0.3308, 0, 0.7878]], "relaxed_in": "r²SCAN+rVV10", "starting_structure": "a calculated one from the Alexandria database"}, "ground_state": {"method": "r²SCAN+rVV10", "program": "dft", "energy_above_hull_meV_per_atom": 99, "band_gap_eV": 2.0, "magnetic_order": "none"}, "notes_on_the_results": {"notes": ["Spin–orbit coupling doesn't change the gap in r²SCAN on this structure, and so is taken not to change HSE06's.", "The remaining notes are on the crystal's structure and ground state.", "The crystal's relaxation moved far from the starting structure.", "Another structure of this formula, one built by analogy with a form of GaS, in space group P6_3/mmc, lies 60 meV per atom below the crystal."]}, "run_times": {"this_property": ["HSE06 single point with band energies (4 atoms, 135 k-points, bands at 8 k-points): 13 s on 16 vCPUs (Intel Xeon).", "r²SCAN single point, 2 runs (4 atoms): 5 s (120 k-points) and 13 s (432 k-points) on 4 vCPUs (Intel Xeon).", "r²SCAN single point with band energies, 3 runs (4 atoms, 120 k-points): from 3 s (bands at 10 k-points) to 16 s (bands at 197 k-points) on 4 vCPUs (Intel Xeon), summing to 24 s.", "r²SCAN+SOC single point with band energies (4 atoms, 120 k-points, with a search for the band edges over many further k-points): 6 s on 16 vCPUs (Intel Xeon).", "Together these used 7.9 vCPU-minutes.", "Of these, the runs added for a study of the band edges with spin–orbit coupling (methods run: r²SCAN, r²SCAN+SOC) used 4.4 vCPU-minutes.", "A calculation may also rest on runs that weren't added for it."]}}